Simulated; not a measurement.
{"series": "AlH(CH3)2* + CuI* → AlH(CH3)2I* + Cu*, on the clean faces of conductors", "what_changes": "the face", "about": "These values are gathered from the members' own records, and the series may have further members that aren't given here. A pair of members is compared in the methods that have both. The methods disagree on it if two put it in opposite orders, each by more than any stated margin, and it's otherwise too close to tell if one is within that margin. Signs are counted likewise. A percentage is null where the mean size is within the margin. Agreement between methods doesn't show that they're right.", "quantities": [{"quantity": "the reaction's energy, in eV", "methods_and_checks": ["Plane-wave PAW DFT. rev-vdW-DF2 made the structures and vibrations, from starts that learned potentials proposed, and r²SCAN+rVV10, optB88-vdW and RPBE are single points on those structures. optB88-vdW is close kin to rev-vdW-DF2, so their agreement shows little, and RPBE has no dispersion, so it binds large fragments too weakly. A star marks what is adsorbed. Each fragment is alone in its cell on a clean face, where a film that grows is crowded and rough. Energies are electronic, with no zero-point energy unless they say so. Against 9 binding energies of H, O and small molecules on Ru, Rh and Ir, derived from measurements, the mean absolute error was 0.33 eV (29% of the mean size) in rev-vdW-DF2, 0.49 (43%) in r²SCAN+rVV10, 0.33 (29%) in optB88-vdW and 0.29 (25%) in RPBE. In rev-vdW-DF2, all of them were too strong. RPBE's error is mostly that of NH₃ and two alkanes, which it binds too weakly or not at all. In rev-vdW-DF2, 7 differences between them of over 0.2 eV (0.61 on average) were 25% off, and 100% had the right sign. So rev-vdW-DF2 missed our pass mark (0.2 eV and 25%, with differences under 50% off and 85% right in sign). Trends between faces are barely tested. No measured case had a halogen, a precursor or a large ligand, or was on Mo or a compound. In all 26 whole reactions that were checked against tabulated enthalpies (of metal halides, carbonyls and RuO₄), all four methods put the way from the gaseous precursor to the film too far uphill, by a mean 1.6 to 1.9 eV a molecule (47% to 57% of the mean size). Their spread doesn't show this error, and how it's shared among the steps is unknown."], "members": [{"member": "η₂-CuAl(001)", "rev-vdW-DF2": 0.53, "r²SCAN+rVV10": 0.85, "optB88-vdW": 0.37, "RPBE": 0.39}, {"member": "θ-CuAl₂(001)", "note": "Cu* moves distant atoms of the slab by up to 0.63 Å, so its energy may include a change of the face itself.", "rev-vdW-DF2": 0.25, "r²SCAN+rVV10": 0.22, "optB88-vdW": 0.16, "RPBE": 0.29}, {"member": "θ-CuAl₂(101)", "note": "AlH(CH3)2I* is 0.22 eV higher in rev-vdW-DF2 in the lowest pose found with no bond past the usual limit.", "rev-vdW-DF2": -0.08, "r²SCAN+rVV10": -0.13, "optB88-vdW": -0.05, "RPBE": -0.06}], "agreement": {"margin": 0.05, "all methods but RPBE": {"on_each_member's_sign": {"agree": 2, "disagree": 0, "too_close_to_tell": 1}, "on_each_pair's_order": {"agree": 3, "disagree": 0}}, "all methods": {"on_each_member's_sign": {"agree": 2, "disagree": 0, "too_close_to_tell": 1}, "on_each_pair's_order": {"agree": 3, "disagree": 0}}, "r²SCAN+rVV10 against rev-vdW-DF2": {"on_each_member's_sign": {"agree": 3, "disagree": 0}, "on_each_pair's_order": {"agree": 3, "disagree": 0}, "mean_difference": 0.08, "mean_absolute_difference_as_percent_of_the_mean_size": 46.5, "mean_absolute_difference_in_changes_between_members_as_percent_of_their_mean_size": 60.7}, "optB88-vdW against rev-vdW-DF2": {"on_each_member's_sign": {"agree": 2, "disagree": 0, "too_close_to_tell": 1}, "on_each_pair's_order": {"agree": 3, "disagree": 0}, "mean_difference": -0.0733, "mean_absolute_difference_as_percent_of_the_mean_size": 32.6, "mean_absolute_difference_in_changes_between_members_as_percent_of_their_mean_size": 31.1}, "RPBE against rev-vdW-DF2": {"on_each_member's_sign": {"agree": 3, "disagree": 0}, "on_each_pair's_order": {"agree": 3, "disagree": 0}, "mean_difference": -0.0267, "mean_absolute_difference_as_percent_of_the_mean_size": 23.3, "mean_absolute_difference_in_changes_between_members_as_percent_of_their_mean_size": 29.5}}}, {"quantity": "the barrier, as the rise from the reactants to the highest of them, the top and the products, in eV", "methods_and_checks": ["Plane-wave PAW DFT. rev-vdW-DF2 made the structures and vibrations, from starts that learned potentials proposed, and r²SCAN+rVV10, optB88-vdW and RPBE are single points on those structures. optB88-vdW is close kin to rev-vdW-DF2, so their agreement shows little, and RPBE has no dispersion, so it binds large fragments too weakly. A star marks what is adsorbed. Each fragment is alone in its cell on a clean face, where a film that grows is crowded and rough. Energies are electronic, with no zero-point energy unless they say so. Against 15 barriers of small molecules on Ru, Rh, Ir and NiAl, derived from measurements (three are those of functionals that match molecular beams, one of them RPBE), the mean absolute error was 0.41 eV (46% of the mean size) in rev-vdW-DF2, 0.50 (55%) in r²SCAN+rVV10, 0.35 (39%) in optB88-vdW and 0.16 (18%) in RPBE. On average rev-vdW-DF2 put the 7 from the gas 0.56 eV (77%) too low, the 5 splittings on the surface 0.29 eV (31%) too low and the 3 recombinations 0.28 eV (22%) too high. In rev-vdW-DF2, 29 differences between them of over 0.2 eV (0.87 on average) were 58% off, and 86% had the right sign. So rev-vdW-DF2 missed our pass mark (0.2 eV and 25%, with differences under 50% off and 85% right in sign). RPBE met it. Trends between faces are barely tested. No measured case had a halogen, a precursor or a large ligand, or was on Mo or a silicide. In all 26 whole reactions that were checked against tabulated enthalpies (of metal halides, carbonyls and RuO₄), all four methods put the way from the gaseous precursor to the film too far uphill, by a mean 1.6 to 1.9 eV a molecule (47% to 57% of the mean size). Their spread doesn't show this error, and how it's shared among the steps is unknown."], "members": [{"member": "η₂-CuAl(001)", "r²SCAN+rVV10": 1.37, "optB88-vdW": 0.97, "RPBE": 1.04}, {"member": "θ-CuAl₂(001)", "note": "Cu* moves distant atoms of the slab by up to 0.63 Å, so its energy may include a change of the face itself. The top moves an atom of the slab by 1.21 Å, so it doesn't simply lie on the face as that was cut.", "rev-vdW-DF2": 0.63, "r²SCAN+rVV10": 0.6, "optB88-vdW": 0.59, "RPBE": 0.79}, {"member": "θ-CuAl₂(101)", "note": "AlH(CH3)2I* is 0.22 eV higher in rev-vdW-DF2 in the lowest pose found with no bond past the usual limit.", "rev-vdW-DF2": 0.56, "r²SCAN+rVV10": 0.88, "optB88-vdW": 0.52, "RPBE": 0.56}]}]}